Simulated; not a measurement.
{"formula": "Ti12GaAl3", "space_group": "Pmmm", "property": "magnetic moments under pressure", "method": {"name": "r²SCAN, from cells of slightly less and more volume with the shape and atoms relaxed, at 0 K", "program": "dft", "known_error": "In our tests of r²SCAN on three strongly magnetic metals, the net moment's fall with pressure was within 12% of the measured one in two of them, but three times too small in YFe₂, and in 29 crystals whose d ln m/d ln V was 1 or more, another meta-GGA found no magnetic order in half, and typically differed by a factor of two in the rest."}, "notes": ["The remaining notes are on the crystal's structure and ground state.", "r²SCAN can give a metal moments that are too large, or that the real one lacks, and can choose the wrong order."], "values": {"log_moment_slope_with_log_volume": 2.58, "hydrostatic_bulk_modulus_GPa": 112}, "structure": {"cell": {"a": 5.124, "b": 5.109, "c": 10.186}, "sites": [["Ti", "2m", 0, 0.2515, 0], ["Ti", "2n", 0, 0.2498, 0.5], ["Ti", "2s", 0.5, 0, 0.1243], ["Ti", "2s", 0.5, 0, 0.3762], ["Ti", "4x", 0.2517, 0.5, 0.2476], ["Ga", "1f", 0.5, 0.5, 0], ["Al", "1h", 0.5, 0.5, 0.5], ["Al", "2q", 0, 0, 0.2493]], "relaxed_in": "r²SCAN", "starting_structure": "a calculated one from the Alexandria database"}, "ground_state": {"method": "r²SCAN", "program": "dft", "energy_above_hull_meV_per_atom": 51, "magnetic_order": "antiferromagnetic"}, "notes_on_the_results": {"notes": ["With 2% less and more volume (steps of 0.02 in ln V), and the shape and atoms relaxed, in the same magnetic order, the pressure changes by +2.32 and −2.16 GPa, which is a bulk modulus of 112 GPa. Each 1% of volume changes a by 0.36%, b by 0.33% and c by 0.31%.", "The integral of the spin density's size, which is 0.49 μB per atom, changes by −5.30% when squeezed and by +5.02% when stretched, so d ln m/d ln V is 2.58."]}, "run_times": {"this_property": ["r²SCAN relaxation in a fixed cell, 6 runs (32 atoms, 160 k-points, spin-polarised): from 38 s (1 step) to 5.0 min (4 steps) on 16 vCPUs, summing to 16 min."]}}